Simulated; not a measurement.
{"formula": "CdZnTeSe", "space_group": "R3m", "property": "lattice thermal conductivity", "of": {"temperature_K": 600}, "method": {"name": "the phonons' Boltzmann equation with three-phonon, four-phonon and isotope scattering, and wave-like tunnelling between branches, on forces from r²SCAN+rVV10", "program": "The DFT code, phono3py 4.13 and FourPhonon 1.3, with our own scripts for the force constants", "known_error": "In our tests near 300 K, some in PBEsol, crystals that were too anharmonic for this method or had imaginary modes came out at 0.3 to 4 times the measured value."}, "notes": ["Cd and Zn are ordered here on sites with like surroundings, over which a real sample may mix them at random. The conductivity is the ordered model's. Scattering by disorder is left out, so the disordered alloy's may be several times lower, above all where it mixes unlike masses.", "Wavevectors q are in the reciprocal axes of the conventional cell.", "The values leave out spin–orbit coupling.", "The remaining notes are on the crystal's structure and ground state.", "Without spin–orbit coupling, a narrow gap in r²SCAN+rVV10 of a compound of Sb, Te, Hg or Tl can be too wide as well as too narrow.", "With spin–orbit coupling a gap in r²SCAN+rVV10 is usually too narrow, so it needn't be nearer the real one than the gap without."], "caution": "Some of these results are doubtful; see the notes after them.", "values": {"conductivity_W_per_m_K": null}, "structure": {"cell": {"a": 4.308, "c": 21.078}, "sites": [["Cd", "3a", 0, 0, 0], ["Zn", "3a", 0, 0, 0.4918], ["Te", "3a", 0, 0, 0.8666], ["Se", "3a", 0, 0, 0.3761]], "relaxed_in": "r²SCAN+rVV10", "starting_structure": "a calculated one from the Alexandria database"}, "ground_state": {"method": "r²SCAN+rVV10", "program": "dft", "energy_above_hull_meV_per_atom": 32, "magnetic_order": "none"}, "notes_on_the_results": {"notes": ["The conductivity isn't settled, since in displacements as large as thermal motion's at 600 K the cubic forces are 31.4% of the harmonic ones, and we trust force constants of the lattice at rest only up to 30%. Its phonons' widths are on average 4.8% of their frequencies. The fitted force constants give no imaginary phonon.", "The solution itself came to 2.85 W/(m K), as a mean over directions. That and the figures below may be far off, and count as no values. In our tests, crystals that were too anharmonic mostly came out at 0.4 to 0.9 times their measured conductivities, but CuI at 4 times. The force constants were fitted to the forces in 150 randomly displaced supercells, with Born charges found by perturbation theory with r²SCAN.", "By direction, the solution came to 2.94 W/(m K) in the plane of a and b, and 2.66 along c.", "The heat capacity is 1.45 MJ/(m³ K). In displacements as large as classical thermal motion's, the cubic forces are 31% of the harmonic ones. The strongest bonds set that figure, which says little of a loosely held atom. Over all the modes, most of which carry little heat, the phonons' widths are on average 4.8% of their frequencies, and would be 2.9% without four-phonon scattering. Four-phonon collisions make 32% of the scattering of those that carry the heat.", "Half of the heat is carried by phonons below 30 cm⁻¹, and nine tenths below 76, in a spectrum that reaches 230. Half is carried by free paths of over 44 nm, in modes that hold 0.95% of the heat capacity. Half is carried by phonons that are faster than 1.9 km/s, and half by those that live longer than 21 ps. These medians follow whichever modes still carry the heat, so more scattering can raise them.", "By frequency, in steps of 20 cm⁻¹ from zero, the shares of the heat are 29, 35, 17, 10, 4 and 3%, with 2% above 120. By branch, counted from the lowest at each wavevector, the first 6 carry 25, 28, 20, 7, 17 and 2%, and the other 6 together 1%.", "These are the 8 modes with the largest shares of the heat on this mesh of 3,249 wavevectors, each with its number of equivalent wavevectors, its frequency, speed and lifetime, and their joint share: branch 3 at q = (1/19, 0, 0), ×6, 19 cm⁻¹, 4.0 km/s, 79 ps, 5.2%; branch 2 at q = (1/19, 0, 0), ×6, 9 cm⁻¹, 1.9 km/s, 270 ps, 4.1%; branch 3 at q = (1/19, 0, 1/3), ×6, 25 cm⁻¹, 3.5 km/s, 48 ps, 2.4%; branch 1 at q = (1/19, 0, 0), ×6, 8 cm⁻¹, 1.9 km/s, 140 ps, 2.0%; branch 3 at q = (0, 1/19, 1/3), ×6, 27 cm⁻¹, 3.7 km/s, 36 ps, 2.0%; branch 1 at q = (1/19, 0, 1/3), ×6, 14 cm⁻¹, 1.9 km/s, 120 ps, 1.9%; branch 1 at q = (1/19, 1/19, 1/3), ×12, 18 cm⁻¹, 2.2 km/s, 61 ps, 1.8%; branch 3 at q = (1/19, 1/19, 0), ×6, 30 cm⁻¹, 3.5 km/s, 44 ps, 1.8%. The modes nearest Γ also stand for the longer waves that the mesh misses, so their shares, and those of the lowest frequencies, depend on the mesh. The four-phonon rates are sampled at random, so the lifetime and share of a mode that is scattered mostly that way can be far off.", "It would be 54% higher without four-phonon scattering, 1% higher with one isotope of each element, and 1% lower by relaxation times, which treat every collision as resisting the flow. Tunnelling between modes gives 3% of it, or 0.10 W/(m K), which is left out of the shares of the heat above. Our own correction for the longest sound waves, which phono3py's mesh samples poorly, gives 11% of the conductivity. In grains of 100 nm, whose walls scatter every phonon, it is 1.82 W/(m K), or 64% as much. Of the heat in those grains, tunnelling aside, half is carried below 41 cm⁻¹ and nine tenths below 93, and the lowest three branches carry 62%. With the bulk crystal's tunnelling, the conductivity within such a grain is 1.93 W/(m K) along a, 1.93 along b and 1.61 along c. Tunnelling isn't calculated again for the mean values without four-phonon scattering, with one isotope of each element and in grains, but is held at 0.10 W/(m K).", "By the fitted force constants, the lowest optical mode at Γ is 37 cm⁻¹, moving the atoms mostly perpendicular to c, with 34% of its kinetic energy on Cd, 31% on Te, 18% on Zn and 16% on Se; and the lowest mode of the waves that double the cell, at q = (0, 0, 3/2), is 26 cm⁻¹, moving the atoms mostly perpendicular to c, with 32% of its kinetic energy on Cd, 30% on Te, 20% on Se and 18% on Zn. Under 40 cm⁻¹ the fit can be off by tens of cm⁻¹, and can hide a weak instability.", "At 600 K its phonons are strongly damped. Heat then also shifts their frequencies, which is left out, and can change the value by a third or more.", "A separate calculation of its harmonic spectrum, by frozen waves, found no imaginary mode at its own wavevectors."]}, "run_times": {"this_property": ["Drawing of randomly displaced supercells: 1 s on 4 vCPUs (AMD EPYC).", "r²SCAN+rVV10 single point, 80 runs: from 8 s (24 atoms, 12 k-points) to 26 s (32 atoms, 18 k-points) on 16 vCPUs (AMD EPYC), summing to 17 min.", "r²SCAN+rVV10 single point, 74 runs: from 12 s (16 atoms, 2×2×2 k-mesh) to 39 s (28 atoms, 8 k-points) on 4 vCPUs (AMD EPYC), summing to 28 min.", "r²SCAN DFPT permittivity and Born charges with their ground state (4 atoms, 196 k-points, 784-point k-mesh for the density and further k-points of its own for the field's response): 2.0 min on 4 vCPUs (AMD EPYC).", "phono3py and FourPhonon, phonon Boltzmann transport with three-phonon scattering and randomly sampled four-phonon processes, after a fit of force constants to given forces (4 atoms, 3,249 three-phonon q-points): 2.2 min on 16 vCPUs (AMD EPYC).", "Together these used 7.2 vCPU-hours."]}}